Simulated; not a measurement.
{"material": "amorphous Ag₁₈Ge₁₇Sb₁₇Se₄₈", "family": "selector and phase-change alloys", "design": {"base": "Se", "second": "Ag", "second_percent": 18, "third": "Sb", "third_percent": 17, "fourth": "Ge", "fourth_percent": 17}, "nominal_atomic_percent": {"Ag": 18.0, "Ge": 17.0, "Sb": 17.0, "Se": 48.0}, "method": "One cell of this glass, which learned potentials quenched from the melt and DFT then relaxed. One cell's values scatter about the glass's. The melts were cooled under a load, which was chosen to bring six trial glasses near their measured densities. So fast a quench leaves more disorder than a real glass has, and the composition may really crystallise or unmix. VASP then calculated the cells in r²SCAN+rVV10 at one k-point, without spin. A cell counts as relaxed if no force is over 0.15 eV/Å. A learned potential proposes how the ions follow a strain or a field, and directions in which it slides are pinned. That can leave one cell's modulus a fifth too high. The moduli are Voigt's averages, an upper bound. Neighbours are counted within 0.4 Å of the sum of their covalent radii but not across four-membered rings, and their means are over the atoms. The mean bond length averages each kind of bond's median. The formation energy is from the elements' crystals and molecules, whose runs had their own cutoff and k-meshes, with no correction. The electrons' responses are plain r²SCAN's. The spectrum is of independent electrons on a finer mesh, with the empty bands raised by HSE06's shift. Tauc's line is fitted where α is 100,000 to 400,000 per cm. The index is at 1550 nm, from that spectrum alone. The index leaves out the defects' absorption, below the Tauc gap or under 0.25 eV in r²SCAN. A nearly gapless cell's index can be a fifth from the others'.", "check_against_measurements": {"summary": "Against measurements on chalcogenide films and glasses, this method's mean error, and its root-mean-square error in a change, were: density 3% low and 4% (32 cases, and 1 with no value); Young's modulus 14% low and 20% (32 cases); index 7% high and 11% (18 cases); dielectric constant κ 4% high and 24% (8 cases, and 2 with no value); Tauc gap 22% low and 29% (27 cases). Over amorphous materials of all sorts, they were 1% high and 2% for 50 bond lengths, and 1% high and 13% for 53 coordination numbers. Between like materials the Tauc gap did no better than predicting no change. There were too few cases to judge dielectric constant κ. No formation energy or thermal conductivity was compared.", "properties": {"density": {"bar": "met", "least_change_taken_as_resolved": "10%"}, "Young's modulus": {"bar": "missed, with an error in a change of 20%, against a bar of 13% and 44% for predicting no change", "least_change_taken_as_resolved": "22%"}, "refractive index": {"bar": "missed, with an error in a change of 11%, against a bar of 3.5% and 22% for predicting no change", "least_change_taken_as_resolved": "13%"}, "mean bond length": {"bar": "missed, with an error in a change of 2.7% among films, against a bar of 2% and 22% for predicting no change", "least_change_taken_as_resolved": "4%"}, "mean coordination number": {"bar": "missed, with an error in a change of 13% (15% among films), against a bar of 10% and 69% for predicting no change", "least_change_taken_as_resolved": "17%"}}, "failed": {"Tauc gap, between like materials": "an error in a change of 29%, against a bar of 9% and 24% for predicting no change"}}, "atoms_in_the_cell": {"Ag": 17, "Ge": 17, "Sb": 17, "Se": 47}, "density_g_per_cm3": 5.545, "youngs_modulus_gpa": 26.132, "mean_coordination": 3.429, "mean_bond_length_angstrom": 2.615, "formation_energy_ev_per_atom": -0.118, "bulk_modulus_gpa": 24.97, "shear_modulus_gpa": 9.857, "failures": [], "structure_from_the_learned_potential": {"cubic_cell_side_angstrom": 13.69, "positions_angstrom": {"Ag": [[7.493, 0.404, 3.713], [5.408, 3.114, 5.644], [5.268, 9.64, 3.284], [12.869, 8.555, 11.939], [6.052, 3.893, 8.985], [8.319, 11.557, 2.122], [8.204, 4.63, 1.46], [9.728, 9.218, 3.195], [2.413, 0.317, 10.665], [5.816, 7.626, 11.895], [7.705, 0.258, 0.738], [9.827, 12.352, 13.269], [8.844, 1.62, 11.325], [2.815, 10.307, 6.098], [13.332, 1.267, 4.132], [5.13, 13.596, 11.385], [11.482, 6.972, 6.919]], "Ge": [[10.705, 12.312, 10.633], [8.561, 4.222, 4.965], [0.505, 5.926, 4.798], [12.32, 10.416, 1.324], [11.194, 2.112, 0.962], [8.789, 4.057, 8.779], [12.381, 5.392, 13.038], [8.418, 11.288, 4.695], [12.253, 5.228, 10.639], [2.268, 12.612, 6.979], [6.372, 11.349, 6.016], [4.114, 5.949, 1.06], [2.321, 7.441, 11.803], [3.658, 10.349, 10.284], [5.273, 3.274, 12.779], [11.49, 11.041, 6.593], [0.016, 8.35, 4.534]], "Sb": [[11.104, 12.446, 2.549], [2.914, 1.1, 13.575], [3.655, 1.338, 6.9], [1.557, 2.737, 5.53], [4.793, 8.11, 8.96], [7.744, 7.052, 2.724], [9.191, 6.474, 11.35], [1.879, 11.676, 2.931], [1.222, 9.31, 10.109], [6.037, 10.525, 13.457], [0.293, 2.631, 8.882], [8.311, 9.405, 8.521], [7.385, 6.423, 5.98], [3.07, 3.455, 3.198], [10.718, 4.726, 3.446], [13.492, 12.555, 10.312], [7.995, 0.523, 7.469]], "Se": [[9.517, 2.845, 6.718], [3.698, 12.403, 8.995], [13.431, 12.313, 4.257], [13.67, 13.136, 7.798], [6.309, 5.312, 13.41], [11.114, 9.979, 13.078], [2.908, 3.536, 12.639], [5.311, 9.293, 5.969], [10.918, 3.428, 9.996], [2.352, 8.289, 7.964], [8.075, 8.823, 11.268], [13.647, 1.36, 11.221], [0.539, 6.885, 13.465], [0.693, 5.068, 9.782], [1.386, 5.369, 2.683], [5.178, 7.002, 3.078], [12.183, 8.334, 2.661], [11.374, 7.339, 10.084], [10.337, 6.377, 0.067], [7.454, 12.354, 12.209], [3.766, 11.554, 12.383], [7.028, 3.029, 3.592], [9.607, 9.448, 5.84], [3.976, 6.123, 10.522], [10.967, 2.09, 3.346], [12.051, 13.68, 0.39], [1.758, 1.397, 2.235], [6.222, 2.204, 10.892], [12.219, 4.811, 5.603], [9.481, 13.32, 5.518], [0.831, 10.977, 0.642], [9.94, 0.525, 9.214], [5.302, 5.334, 7.062], [7.007, 11.715, 8.387], [9.061, 2.5, 0.101], [10.74, 10.397, 9.041], [5.301, 13.183, 5.061], [13.072, 9.029, 6.728], [5.586, 11.802, 1.962], [8.302, 8.864, 0.997], [2.896, 2.543, 9.132], [1.959, 5.15, 6.475], [5.325, 1.655, 0.863], [9.129, 6.385, 7.946], [2.102, 9.168, 3.767], [13.078, 3.46, 0.497], [3.688, 8.198, 13.648]]}}, "structure_relaxed_by_dft": {"cubic_cell_side_angstrom": 13.839, "positions_angstrom": {"Ag": [[6.927, 0.715, 4.646], [5.281, 2.997, 5.627], [5.329, 9.598, 3.328], [12.981, 8.612, 12.199], [6.089, 3.683, 9.036], [8.353, 11.335, 2.224], [8.376, 4.751, 1.328], [9.971, 9.014, 3.195], [2.64, 0.593, 10.82], [6.319, 7.63, 11.755], [7.531, 0.539, 13.752], [9.576, 12.422, 13.807], [9.023, 1.759, 11.299], [2.882, 10.314, 6.442], [13.092, 0.894, 3.78], [5.32, 13.708, 11.585], [11.444, 7.062, 6.807]], "Ge": [[10.792, 12.31, 10.866], [8.614, 4.217, 5.075], [0.465, 6.019, 4.752], [12.521, 10.791, 1.464], [11.255, 2.187, 0.823], [8.934, 4.05, 8.883], [12.59, 5.438, 13.043], [8.397, 11.443, 4.746], [12.557, 5.272, 10.631], [2.183, 12.655, 7.142], [6.378, 11.359, 6.109], [4.168, 6.083, 1.134], [2.48, 7.741, 12.138], [3.632, 10.657, 10.342], [5.329, 3.43, 12.934], [11.668, 11.191, 6.466], [0.097, 8.488, 4.536]], "Sb": [[10.848, 12.666, 2.421], [3.05, 1.132, 13.735], [3.332, 1.349, 6.716], [1.039, 2.685, 5.549], [4.786, 8.409, 9.07], [7.925, 6.965, 2.798], [9.546, 6.652, 11.393], [2.12, 11.876, 3.121], [1.269, 9.465, 10.35], [6.065, 10.407, 13.49], [0.383, 2.584, 9.082], [8.656, 9.578, 8.561], [7.403, 6.384, 6.114], [2.841, 3.308, 3.417], [10.601, 4.832, 3.343], [13.606, 12.655, 10.63], [8.099, 0.483, 7.79]], "Se": [[9.616, 2.833, 6.793], [3.767, 12.743, 9.178], [0.194, 12.543, 4.676], [13.726, 13.12, 8.084], [6.357, 5.469, 13.553], [11.494, 10.376, 13.22], [2.965, 3.549, 12.73], [5.386, 9.247, 6.121], [11.294, 3.496, 9.804], [2.298, 8.343, 8.177], [8.477, 9.005, 11.383], [0.145, 1.34, 11.45], [0.641, 6.909, 13.566], [0.923, 4.964, 9.981], [1.467, 5.412, 2.671], [5.338, 6.968, 3.175], [12.475, 8.582, 2.605], [11.755, 7.436, 10.097], [10.666, 6.651, 13.777], [7.567, 12.256, 12.189], [3.866, 11.618, 12.519], [7.045, 3.094, 3.696], [9.672, 9.62, 5.8], [4.131, 6.496, 10.848], [10.92, 2.174, 3.202], [11.965, 0.034, 0.202], [1.657, 1.344, 2.129], [6.336, 2.257, 11.107], [12.27, 4.95, 5.49], [9.317, 13.536, 5.588], [0.906, 11.358, 0.873], [10.141, 0.48, 9.381], [5.377, 5.172, 7.197], [7.093, 11.792, 8.483], [9.172, 2.715, 13.734], [11.05, 10.59, 8.989], [4.988, 12.962, 5.138], [13.105, 9.088, 6.69], [5.7, 11.657, 1.858], [8.41, 8.803, 1.034], [3.078, 2.613, 9.0], [1.829, 5.074, 6.445], [5.417, 1.845, 0.927], [9.189, 6.418, 8.048], [2.258, 9.337, 3.993], [13.156, 3.588, 0.547], [3.619, 8.413, 0.298]]}}, "run_times": ["melt and quench on the learned potential PET-MAD-S 1.6 (with VASP's single points, to correct its pressure), 6 runs (98 to 102 atoms): 5,440 to 5,749 s each on 4 vCPUs (AMD EPYC).", "r²SCAN+rVV10 relaxation in VASP, 6 runs (98 to 102 atoms): 821 to 2,668 s each on 16 vCPUs (AMD EPYC, Intel Xeon).", "r²SCAN response to a field in VASP, 4 runs (98 to 102 atoms): 3,662 to 9,622 s each on 16 vCPUs (AMD EPYC, Intel Xeon).", "r²SCAN+rVV10 force constants in VASP, 4 runs (98 to 102 atoms): 363 to 1,640 s each on 16 vCPUs (AMD EPYC, Intel Xeon).", "r²SCAN+rVV10 elastic constants in VASP, 6 runs (98 to 102 atoms): 675 to 1,195 s each on 16 vCPUs (AMD EPYC, Intel Xeon).", "HSE06 levels in VASP, 4 runs (98 to 102 atoms): 154 to 371 s each on 16 vCPUs (AMD EPYC, Intel Xeon).", "r²SCAN optical spectrum in VASP, 4 runs (98 to 102 atoms): 366 to 922 s each on 16 vCPUs (AMD EPYC, Intel Xeon)."]}